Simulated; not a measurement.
{"formula": "Na3Eu3Bi2Sb", "space_group": "P-62m", "property": "magnetic ground state among collinear orders", "method": {"name": "r²SCAN+rVV10", "program": "dft", "known_error": "On compounds whose moments are Eu's in our tests, it told rightly whether a magnet has a net moment or is an antiferromagnet in 40 of 65, gave a net moment to 25 of the 51 antiferromagnets, and gave moments to all 6 that have no magnetic order. Its competing phases and elements may have used any of our builds. Put on one zero, their energies agreed within 0.13 meV per atom in nine of ten, but about one magnetic run in fifty ended in another state."}, "notes": ["The moments are spins alone, and a site's is that within a sphere whose radius is about 0.4 of its atom's shortest bond.", "The values with spin–orbit coupling rest on a further run, with no atom moved and the spins started along c. All the others leave it out.", "r²SCAN can make the volume of a compound of divalent Eu 5% too small.", "r²SCAN puts europium's filled 4f states too high, so the real gap may be much wider than r²SCAN's.", "The ground state's two gaps alone don't show whether spin–orbit coupling has inverted the bands.", "With spin–orbit coupling a gap in r²SCAN+rVV10 is usually too narrow, unless the bands are inverted, so it needn't be nearer the real one than the gap without."], "caution": "Some of these results are doubtful; see the notes after them.", "values": {"magnetic_order": "antiferromagnetic", "kind_of_order_is_decided_in_this_method": true, "net_moment_μB_per_formula_unit": 0.0, "site_moments_μB": {"Eu": [6.97, -6.97], "Sb": [0.04, -0.04]}, "with_spin_orbit": {"sizes_of_spin_moments_μB": {"Eu": 6.94}}, "without_it_on_the_same_k_points": {"sizes_of_spin_moments_μB": {"Eu": 6.97}}, "list_of_orders": [{"order": "the ground state's order (spins opposed in none of the Eu–Eu pairs at 4.26 Å, all at 4.85 Å and none at 5.86 Å)", "energy_meV_per_magnetic_atom": -5.5}, {"order": "parallel spins", "energy_meV_per_magnetic_atom": 0}, {"order": "spins opposed in 1/3 of the Eu–Eu pairs at 4.26 Å, none at 4.85 Å and 2/3 at 5.86 Å", "energy_meV_per_magnetic_atom": 0.6}, {"order": "spins opposed in 2/3 of the Eu–Eu pairs at 4.26 Å, none at 4.85 Å and 2/3 at 5.86 Å", "energy_meV_per_magnetic_atom": 1.0}]}, "structure": {"cell": {"a": 8.167, "c": 4.85}, "sites": [["Na", "3f", 0.2392, 0, 0], ["Eu", "3g", 0.5858, 0, 0.5], ["Bi", "2c", "1/3", "2/3", 0], ["Sb", "1b", 0, 0, 0.5]], "relaxed_in": "r²SCAN+rVV10", "starting_structure": "a calculated one from the Open Quantum Materials Database"}, "ground_state": {"method": "r²SCAN+rVV10", "program": "dft", "energy_above_hull_meV_per_atom": 2}, "notes_on_the_results": {"notes": ["By their coarse meshes of k-points, the list's energies can be several meV off.", "Spins are parallel out to 4.26 Å, and opposed in all of the Eu–Eu pairs at 4.85 Å and in none at 5.86 Å. The spins form alternating (001) layers, 4.8 Å apart.", "This is the lowest state found from seven collinear starts. The list's distances and energies, per Eu, are from rougher runs with fewer k-points, on the structure relaxed from parallel spins. With the full k-points, and relaxed only where that promised a gain, this state lies 5.4 meV per Eu below parallel spins. Relaxing this order promised next to no gain, so its structure is the one to which the parallel start relaxed. The list leaves out further states, from +1.5 up."]}}